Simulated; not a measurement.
{"formula": "AgCuSb2Se4", "space_group": "C2", "property": "orbital make-up of the electronic states", "method": {"name": "r²SCAN+rVV10, with Löwdin's projections of the states", "program": "our DFT code", "known_error": "In our tests on 61 crystals, our DFT code and VASP agreed within 0.05 eV on a centre and 1 point on a share nine times in ten, but another choice of orbitals often changes a share by 10 to 60% of itself, and typically moves a centre by 0.1 eV, or by 0.3 for an early metal's d and 0.7 for a metal's p."}, "notes": ["Our DFT code projects the states on free atoms' orbitals, made orthogonal by Löwdin's method, and our own script averages over energy, so counts and shares are approximate.", "A shell's centre is the mean energy of the middle 80% of its filled states, over all its element's atoms, and its marks are the means around their 10% and 90% points. Its count includes its share of the bonds, so a formally empty shell has one too.", "Energies are from the Fermi level, and states are counted down to −12 eV, or −17 for Sb 5s, Sb 5p and Se 4p. A shell may have gaps between its marks, so its centre is a mean and needn't be a level. Weight in a distant band can pull a mark far out, and the centre too.", "Densities of states are of both spins, and are converged to about 5%, except beside narrow peaks and in dips. Those at the Fermi level are averaged over about 0.1 eV, so beside a steep edge they take in its tail.", "The rest of the states lies in shells that aren't named, such as most elements' outer s, or in no orbital, as between the atoms. Most metals' empty p shells aren't projected on, so their neighbours' counts and shares take in part of that weight.", "These states are calculated without spin–orbit coupling, which would split Sb 5p and Se 4p.", "The remaining notes are on the crystal's structure and ground state.", "r²SCAN+rVV10 puts Cu's and Ag's filled d levels too high, so such a compound's gap is typically 0.6 to 1.1 eV too narrow, and can close."], "structure": {"cell": {"a": 13.141, "b": 4.528, "c": 6.884, "beta": 106.73}, "sites": [["Ag", "2a", 0, 0, 0], ["Cu", "2b", 0, 0.4859, 0.5], ["Sb", "4c", 0.2495, 0.867, 0.7446], ["Se", "4c", 0.1197, 0.7559, 0.3542], ["Se", "4c", 0.119, 0.2735, 0.8095]], "relaxed_in": "r²SCAN+rVV10", "starting_structure": "a calculated one from the Alexandria database"}, "values": {"filled_shells": {"Ag 4d": {"electrons_per_atom": 9.8, "centre_eV": -4.3, "lower_mark_eV": -5.3, "upper_mark_eV": -2.7}, "Cu 3d": {"electrons_per_atom": 9.8, "centre_eV": -2.22, "lower_mark_eV": -3.7, "upper_mark_eV": -1.1}, "Sb 5s": {"electrons_per_atom": 1.9, "centre_eV": -9.14, "lower_mark_eV": -13.3, "upper_mark_eV": -2.3}, "Sb 5p": {"electrons_per_atom": 2.5, "centre_eV": null, "lower_mark_eV": null, "upper_mark_eV": -1.8}, "Se 4p": {"electrons_per_atom": 4.6, "centre_eV": -3.71, "lower_mark_eV": -6.5, "upper_mark_eV": -1.2}}, "states_at_the_fermi_level_per_eV_per_atom": 0.017, "mean_states_per_eV_per_atom_in_ranges_from_the_fermi_level": {"−1.5 to 0 eV": 0.5, "−0.3 to 0 eV": 0.049, "0 to 0.3 eV": 0.026, "0 to 1.5 eV": 0.29}, "shares_at_the_fermi_level_percent": {"Se 4p": 46, "Sb 5p": 21, "Cu 3d": 14, "Sb 5s": 7, "Ag 4d": 3, "the rest": 10}, "states_at_the_fermi_level_per_eV_per_atom_of_its_element": {"Ag 4d": 0.004, "Cu 3d": 0.019, "Sb 5s": 0.005, "Sb 5p": 0.014, "Se 4p": 0.016}}, "ground_state": {"method": "r²SCAN+rVV10", "program": "our DFT code", "energy_above_hull_meV_per_atom": 45, "magnetic_order": "none"}, "notes_on_the_results": {"notes": ["Part of Sb 5p lies far down, among the s bands, which pull its lower mark down to −11.1 eV, and can pull its centre too, which comes out at −4.66 eV, so neither is given as a value.", "Within 1.5 eV of the Fermi level the density of states, per eV and atom and averaged over about 0.1 eV, is highest (0.98) at −1.40 eV. Within 1.5 eV of the Fermi level it is lowest (0.012) at +0.05 eV."]}, "run_times": {"this_property": ["Our DFT code, r²SCAN+rVV10 single point with density of states (8 atoms, 245 k-points, 2,560-point k-mesh for the density of states): 2.4 min on 16 vCPUs (AMD EPYC)."]}}